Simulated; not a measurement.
{"formula": "Cu2Au2Sb", "space_group": "P4/mbm", "property": "electric field gradients and quadrupole couplings", "method": {"name": "r²SCAN", "program": "dft", "known_error": "These runs use's own PAW data, which differ from the ground state's."}, "notes": ["The gradients are for atoms at rest. Vzz is the tensor's principal value of largest size. A coupling is the size of eQVzz/h, for the isotope's tabulated quadrupole moment Q (Stone, IAEA, INDC(NDS)-0833, 2021).", "Spin–orbit coupling is left out, which can move the gradients at and beside Au and Sb. In our tests it moved some heavy elements' by next to nothing, and Bi's in Bi₂Se₃ by over half."], "caution": "Some of these results are doubtful; see the notes after them.", "structure": {"cell": {"a": 6.984, "c": 3.438}, "sites": [["Cu", "4g", 0.1358, 0.6358, 0], ["Au", "4h", 0.3454, 0.8454, 0.5], ["Sb", "2a", 0, 0, 0]], "relaxed_in": "r²SCAN", "starting_structure": "a calculated one from the Alexandria database"}, "values": {"sites": {"Cu": {"Vzz_1e21_V_per_m2": 2.43, "asymmetry": 0.34, "isotope": "63Cu", "quadrupole_coupling_size_MHz": 12.9, "highest_NQR_line_MHz": 6.59}, "Au": {"Vzz_1e21_V_per_m2": 10.3, "asymmetry": 0.74, "Vzz_axis": "at right angles to c", "isotope": "197Au", "quadrupole_coupling_size_MHz": 136, "highest_NQR_line_MHz": 73.7}, "Sb": {"Vzz_1e21_V_per_m2": 11.9, "asymmetry": 0.0, "isotope": "121Sb", "quadrupole_coupling_size_MHz": 157, "highest_NQR_line_MHz": 47.0}}}, "ground_state": {"method": "r²SCAN", "program": "dft", "energy_above_hull_meV_per_atom": 134, "magnetic_order": "none"}, "notes_on_the_results": {"notes": ["By Löwdin's projections in the DFT code, Au's d orbitals hold 9.75 electrons, and dxy + dx²−y² − (dxz + dyz)/2 − dz² is 0.00, with z along the axis of Vzz. These counts move charge from anions to cations, so they compare only between sites with like neighbours, and to about 0.03 electron. A positive imbalance makes Vzz more positive, but uneven p orbitals, which aren't counted, often outweigh it.", "The gradient at Au is less sure than the known error says. Those of linear gold(I) were 11 to 38% too small, and those of square-planar gold(III) up to 1.9 mm/s off, most of all where the measured one is near zero.", "At Cu and Sb, a coarser mesh of k-points may change the gradient by up to a quarter, or by 0.04 × 10²¹ V/m² where it is small."]}, "run_times": {"this_property": ["r²SCAN single point with electric field gradients (10 atoms, 2,352 k-points): 2.5 min on 4 vCPUs (Intel Xeon).", "r²SCAN single point with electric field gradients on a coarser k-mesh as a check (10 atoms, 1,100 k-points): 33 s on 4 vCPUs (Intel Xeon).", "r²SCAN single point (10 atoms, 504 k-points): 56 s on 4 vCPUs (Intel Xeon).", "Together these used 16 vCPU-minutes."]}}